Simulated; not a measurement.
{"formula": "TiV4Al", "space_group": "Cmmm", "property": "magnetic moments under pressure", "method": {"name": "r²SCAN, from cells of slightly less and more volume with the shape and atoms relaxed, at 0 K", "program": "dft", "known_error": "In our tests of r²SCAN on three strongly magnetic metals, the net moment's fall with pressure was within 12% of the measured one in two of them, but three times too small in YFe₂, and in 29 crystals whose d ln m/d ln V was 1 or more, another meta-GGA found no magnetic order in half, and typically differed by a factor of two in the rest."}, "notes": ["r²SCAN can give V, Cr or Mn moments that are too large, or that the real metal lacks, and may then make it far too soft. In one test, on ten metals in which a third or more of the atoms were of those elements and had at least 1 μB, three bulk moduli were 24 to 43% below the measured ones, and the rest within 18%.", "The remaining notes are on the crystal's structure and ground state.", "r²SCAN can give a metal moments that are too large, or that the real one lacks, and can choose the wrong order.", "r²SCAN's large moments on V made several metals' volumes over 5% too large in our tests."], "values": {"log_moment_slope_with_log_volume": 3.06, "hydrostatic_bulk_modulus_GPa": 126}, "structure": {"cell": {"a": 4.37, "b": 9.288, "c": 4.376}, "sites": [["Ti", "2a", 0, 0, 0], ["V", "4i", 0, 0.3176, 0], ["V", "4j", 0, 0.1729, 0.5], ["Al", "2c", 0.5, 0, 0.5]], "relaxed_in": "r²SCAN", "starting_structure": "a calculated one from the Alexandria database"}, "ground_state": {"method": "r²SCAN", "program": "dft", "energy_above_hull_meV_per_atom": 62, "magnetic_order": "antiferromagnetic"}, "notes_on_the_results": {"notes": ["With 2% less and more volume (steps of 0.02 in ln V), and the shape and atoms relaxed, in the same magnetic order, the pressure changes by +2.63 and −2.41 GPa, which is a bulk modulus of 126 GPa. Each 1% of volume changes a by 0.29%, b by 0.45% and c by 0.26%.", "The integral of the spin density's size, which is 1.10 μB per atom, changes by −6.03% when squeezed and by +6.22% when stretched, so d ln m/d ln V is 3.06."]}, "run_times": {"this_property": ["r²SCAN relaxation in a fixed cell, 6 runs (12 atoms, 486 k-points, spin-polarised): from 16 s (1 step) to 43 s (3 steps) on 16 vCPUs (AMD EPYC), summing to 3.5 min."]}}